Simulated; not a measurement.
{"formula": "PdPt3Sb2", "space_group": "C2/m", "property": "Bader charges", "method": {"name": "r²SCAN, with Bader's analysis of the density", "program": "our DFT code", "known_error": "In our tests on over 100 crystals, our DFT code's and VASP's mean charges of an element differed by 0.01 e in the median, and by about 0.3 e at most, in perchlorates, where our DFT code's match a calculation with all the electrons."}, "notes": ["Sites are numbered by element in the order of the structure's list, and are given only where an element's atoms differ by 0.05 e or more.", "A Bader charge is not an oxidation state: in a salt it's usually smaller, and in an alloy it also counts how the atoms share the space.", "Our own script averages the atoms' charges, and gives any maximum of the density on a bond between two like atoms of a non-metal or metalloid to those atoms.", "Electrons between the atoms, as in an electride, count as an atom's unless the density has a maximum there.", "The values leave out spin–orbit coupling."], "structure": {"cell": {"a": 15.998, "b": 4.079, "c": 6.751, "beta": 97.62}, "sites": [["Pd", "4i", 0.1432, 0, 0.246], ["Pt", "4i", 0.0595, 0, 0.6653], ["Pt", "4i", 0.3289, 0, 0.4663], ["Pt", "4i", 0.3675, 0, 0.0478], ["Sb", "4i", 0.2279, 0, 0.7756], ["Sb", "4i", 0.468, 0, 0.7554]], "relaxed_in": "r²SCAN", "starting_structure": "a calculated one from the Alexandria database"}, "values": {"mean_charges_e": {"Pd": -0.09, "Pt": -0.52, "Sb": 0.83}, "charges_of_unlike_sites_e": {"Pt1": -0.44, "Pt2": -0.56, "Pt3": -0.56, "Sb1": 0.8, "Sb2": 0.85}, "mean_basin_volumes_Å3": {"Pd": 16.7, "Pt": 19.3, "Sb": 17.3}}, "ground_state": {"method": "r²SCAN", "program": "our DFT code", "energy_above_hull_meV_per_atom": 94, "magnetic_order": "none"}, "run_times": {"this_property": ["Our DFT code, r²SCAN single point with Bader charges (12 atoms, 450 k-points): 27 s on 16 vCPUs (Intel Xeon)."]}}